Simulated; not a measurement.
{"formula": "Ti8FeSi2", "space_group": "Immm", "property": "altermagnetism and spin splitting", "method": {"name": "r²SCAN", "program": "dft", "known_error": "Its classing of a given order agreed with a second analysis for all 137 antiferromagnets in our tests, so it is as sure as the calculated order and structure."}, "notes": ["The remaining notes are on the crystal's structure and ground state.", "r²SCAN puts the magnetic metals Cr, Fe and Co too low in energy beside many of their compounds, so one that has been made can seem unstable, most of all where that element is among its competing phases."], "caution": "The crystal's structure or ground state is in some doubt; see the notes after the results.", "values": {"is_altermagnet": false, "largest_spin_moment_within_a_sphere_μB": 0.64}, "structure": {"cell": {"a": 4.441, "b": 5.923, "c": 12.925}, "sites": [["Ti", "4g", 0, 0.2599, 0], ["Ti", "4i", 0, 0, 0.1797], ["Ti", "8l", 0, 0.2363, 0.3628], ["Fe", "2b", 0, 0.5, 0.5], ["Si", "4j", 0.5, 0, 0.3144]], "relaxed_in": "r²SCAN", "starting_structure": "a calculated one from the Alexandria database"}, "ground_state": {"method": "r²SCAN", "program": "dft", "energy_above_hull_meV_per_atom": 99, "magnetic_order": "antiferromagnetic", "kind_of_order_is_decided_in_this_method": false}, "notes_on_the_results": {"notes": ["In the calculated order, spins are opposed in all of the Fe–Ti1 pairs at 2.70 Å and in none of the Ti1–Ti2 pairs at 2.79 Å. An element's sites are numbered as they come in the structure. The real crystal's pattern can be another.", "It isn't an altermagnet, since a translation takes one spin's atoms to the other's, which makes the two spins' bands the same at every k-point. None of the orders that were searched is one.", "The remaining notes are on the crystal's structure and ground state.", "The magnetic order is undecided, since the lowest states are too close to rank with confidence. DFT often gives a metal weak moments that the real one lacks, so this one's may not be real."]}}